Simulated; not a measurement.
{"formula": "Mg14AgSn", "space_group": "P4/mmm", "property": "Mössbauer parameters", "of": {"nucleus": "119Sn"}, "method": {"name": "r²SCAN", "program": "dft", "known_error": "In our tests its isomer shifts missed 27 measured ones by 0.12 mm/s on average, and its splittings were typically a quarter off, and too large for tin(II)."}, "notes": ["The parameters are for atoms at rest. Velocities are for the γ ray of 23.87 keV.", "The isomer shift is against CaSnO₃ or SnO₂, from the density at the nucleus by a straight line that is fitted to the measured shifts of 27 sites. How well it ranks similar crystals hasn't been tested.", "Spin–orbit coupling is left out, which can move the gradients at and beside Sn. In our tests it moved some heavy elements' by next to nothing, and Bi's in Bi₂Se₃ by over half."], "caution": "Some of these results are doubtful; see the notes after them.", "structure": {"cell": {"a": 6.291, "c": 8.864}, "sites": [["Mg", "1a", 0, 0, 0], ["Mg", "1c", 0.5, 0.5, 0], ["Mg", "2e", 0, 0.5, 0.5], ["Mg", "2f", 0, 0.5, 0], ["Mg", "8r", 0.2451, 0.2451, 0.2596], ["Ag", "1b", 0, 0, 0.5], ["Sn", "1d", 0.5, 0.5, 0.5]], "relaxed_in": "r²SCAN", "starting_structure": "a calculated one from the Alexandria database"}, "values": {"sites": {"Sn": {"isomer_shift_mm_per_s": 2.16, "quadrupole_splitting_mm_per_s": null}}}, "ground_state": {"method": "r²SCAN", "program": "dft", "energy_above_hull_meV_per_atom": 52, "magnetic_order": "none"}, "notes_on_the_results": {"notes": ["At Sn the quadrupole splitting comes out as 0.20 mm/s in size. That isn't given as a value, since a coarser mesh of k-points changes it by 0.05 mm/s."]}, "run_times": {"this_property": ["r²SCAN single point with electric field gradients (16 atoms, 490 k-points): 12 s on 16 vCPUs (AMD EPYC).", "r²SCAN single point with electric field gradients (16 atoms, 256 k-points): 31 s on 4 vCPUs (AMD EPYC).", "Together these used 5.3 vCPU-minutes."]}}